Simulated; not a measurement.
{"formula": "Sr2PdTiO6", "space_group": "I4/m", "property": "orbital make-up of the electronic states", "method": {"name": "r²SCAN, with Löwdin's projections of the states", "program": "our DFT code", "known_error": "In our tests on 61 crystals, our DFT code and VASP agreed within 0.05 eV on a centre and 1 point on a share nine times in ten, but another choice of orbitals often changes a share by 10 to 60% of itself, and typically moves a centre by 0.1 eV, or by 0.3 for an early metal's d and 0.7 for a metal's p."}, "notes": ["Our DFT code projects the states on free atoms' orbitals, made orthogonal by Löwdin's method, and our own script averages over energy, so counts and shares are approximate.", "A shell's centre is the mean energy of the middle 80% of its filled states, over all its element's atoms, and its marks are the means around their 10% and 90% points. Its count includes its share of the bonds, so a formally empty shell has one too.", "What a shell has below the lowest energy that is counted, as in the 2s bands of N, O and F, is left out, so its count can be short.", "Energies are from the valence-band top, and states are counted down to −12 eV. A shell may have gaps between its marks, so its centre is a mean and needn't be a level. Weight in a distant band can pull a mark far out, and the centre too.", "The shares of the highest filled and the lowest empty state are means over any states that are degenerate with them. Those within 0.3 eV can differ, since a flatter band nearby can outweigh that state.", "The rest of the states lies in shells that aren't named, such as most elements' outer s, or in no orbital, as between the atoms. Most metals' empty p shells aren't projected on, so their neighbours' counts and shares take in part of that weight.", "The empty d shell of Sr is projected on for the shares, and not for the counts.", "The d shell of Sr is wide enough to take in part of the neighbours' states, so its weight in the filled states can be too high."], "caution": "The crystal's structure or ground state is in some doubt; see the notes after the results.", "values": {"filled_shells": {"Pd 4d": {"electrons_per_atom": 7.8, "centre_eV": -4.09, "lower_mark_eV": -6.0, "upper_mark_eV": -0.5}, "Ti 3d": {"electrons_per_atom": 2.0, "centre_eV": -3.5, "lower_mark_eV": -5.6, "upper_mark_eV": -1.8}, "O 2p": {"electrons_per_atom": 5.0, "centre_eV": -2.48, "lower_mark_eV": -5.2, "upper_mark_eV": -0.5}}, "shares_within_0.3_eV_of_the_valence_band_top_percent": {"O 2p": 67, "Pd 4d": 28, "Sr 4d": 3, "the rest": 2}, "shares_within_0.3_eV_of_the_conduction_band_bottom_percent": {"Pd 4d": 40, "Ti 3d": 24, "O 2p": 23, "Sr 4d": 1, "the rest": 11}, "shares_of_the_highest_filled_state_percent": {"O 2p": 66, "Pd 4d": 29, "Sr 4d": 3, "the rest": 1}, "shares_of_the_lowest_empty_state_percent": {"Pd 4d": 42, "Ti 3d": 28, "O 2p": 17, "Sr 4d": 2, "the rest": 11}}, "structure": {"cell": {"a": 5.511, "c": 7.886}, "sites": [["Sr", "4d", 0, 0.5, 0.25], ["Pd", "2a", 0, 0, 0], ["Ti", "2b", 0, 0, 0.5], ["O", "4e", 0, 0, 0.2524], ["O", "8h", 0.2202, 0.2856, 0]], "relaxed_in": "r²SCAN", "starting_structure": "a calculated one, made by putting other elements into a structure from the Materials Project or the Crystallography Open Database and relaxing it with the learned potential PET-OMat"}, "ground_state": {"method": "r²SCAN", "program": "our DFT code", "energy_above_hull_meV_per_atom": 4, "magnetic_order": "none"}, "notes_on_the_results": {"notes": ["The remaining notes are on the crystal's structure and ground state.", "In our tests on compounds of Rh, Ir, Pd, Pt or Au with oxygen or a halogen, so narrow a gap in r²SCAN was typically 45 to 65% narrower than HSE06's, which may itself be too wide."]}, "run_times": {"this_property": ["Our DFT code, r²SCAN single point with density of states, 2 runs (10 atoms, 7×7×7 k-mesh, 14×14×14 k-mesh for the density of states): 11 to 14 s each on 16 vCPUs (AMD EPYC).", "Of these, the runs added for the analysis of the shells (methods run: r²SCAN) used 2.9 vCPU-minutes.", "Of these, the runs added for the analysis of the band edges (methods run: r²SCAN) used 3.7 vCPU-minutes.", "A calculation may also rest on runs that weren't added for it."]}}